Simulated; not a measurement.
{"material": "amorphous SiO₂/largely crystalline HfO₂ with an oxide layer of 50% Ga and 50% Tc", "family": "dipole layers between amorphous silica and largely crystalline hafnia", "design": {"dopant": "Ga", "codopant": "Tc", "share": 50}, "added_cations_1e14_per_cm2": {"Ga": 3.63, "Tc": 3.63}, "method": "Learned potentials made this structure. NEP89 quenched the two films, and PET-MAD relaxed them, and then, with every mass set to 25 u, melted the middle of the stack at 5000 K, held it at 3200 K for 4.5 ps, cooled it to 1400 K in 9 ps and then to 100 K, and relaxed it. r²SCAN at 500 eV (PAW, Γ point, dipole correction) then relaxed it for up to 12 steps, towards 0.12 eV/Å. Atoms tagged 0 stayed where the potentials put them, and those tagged 2 moved as one body. The undoped stacks' and crystalline oxides' values were calculated beforehand in the DFT code, with the same PAW files. A threshold shift is the vacuum step of a blank, which is the same stack with a layer of HfO₂, less this stack's. In trials with Tc alone, no chain of bonds joined the silica to the hafnia in 8 of 11 cells. The shift of such a cell is that of two separate faces with the oxide between them, and not of a bonded gate stack.", "check_against_measurements": "This method missed its check: for six elements, differences between mean shifts were 0.32 V off, where 0.25 was allowed and predicting no change gives 0.44. That supports a large change's direction, and not its size. The other quantities are unchecked. No measured shift was compared for Ga. No measured shift was compared for Tc.", "limits": "There is no silicon channel, gate metal or fixed charge, and the layer was put at the interface by hand. The potentials have no explicit long-range electrostatics. PET-MAD's energies favour large dipoles more than r²SCAN's do, so it probably exaggerates differences between layers. The slab's free faces can set its gap. The melt's height is fixed by an assumed volume for each oxide, which the added thickness mostly repeats.", "note": "This is one small glass. Its step scatters from glass to glass by 0.6 to 1.2 V, depending on the layer, so only the mean of many is a prediction. A state's shares are as the DFT code divides it among the atoms, and another division would give other shares.", "zero_of_the_shifts": "The blank only adds HfO₂ to HfO₂, which should shift nothing, yet its vacuum step lies 0.26 ± 0.05 V from that of the stack with no layer, for an unknown cause. So the zero of these shifts is unsure by about that much, and those from the blank were mostly more negative than the measured ones. This layer's mean shift is negative from the blank and positive from the stack with no layer, so the calculation doesn't show which way it moves a threshold.", "threshold_shift_of_all_cells_V": {"mean": -0.066, "standard_error": 0.079, "cells": 108, "mean_from_the_stack_with_no_layer": 0.228}, "r2SCAN": {"vacuum_step_hafnia_less_silica_eV": -0.737, "slab_gap_eV": 1.036, "highest_filled_state_shares": {"Si": 0.0, "O": 0.93, "Hf": 0.04, "Tc": 0.01, "Ga": 0.03}, "lowest_empty_state_shares": {"Si": 0.0, "O": 0.49, "Hf": 0.01, "Tc": 0.48, "Ga": 0.01}, "threshold_shift_V": -0.88, "largest_force_left_eV_per_angstrom": 0.302, "dopants": {"Ga": {"effective_coordination_number": 3.63, "oxygen_bond_angstrom": 1.825, "share_of_its_oxygens_on_Si": 0.31, "share_of_its_oxygens_on_Hf": 0.23}, "Tc": {"effective_coordination_number": 3.92, "oxygen_bond_angstrom": 1.711, "share_of_its_oxygens_on_Si": 0.0, "share_of_its_oxygens_on_Hf": 0.31}}, "Si_O_Si_bridges": 46, "oxygens_on_one_Si": 4, "O_O_bonds": 0}, "structure_from_the_learned_potentials": {"cell_angstrom": [10.5, 10.5, 30.0], "elements": "Si O Si O O O O O O Si O O O O Si Si O Si O Si O O O O Si O Si Si O O Si O O Si Si Si O O O Si O Si O O O Si Si Si Si O O O O O O O O O O O Si Si O O Si O O Si O O O O Hf O O O O O O O O O O O Hf Hf Hf O Hf O O O O O Hf Hf O O Hf O Hf O O O Hf O O O O Hf Hf O O Hf O O O O Hf Hf O O Hf Hf O O Hf O O Hf O O O Hf Hf O O O Hf O Hf O Hf O O O O O O O Tc Tc Ga O O O Ga Ga Tc O O O O O O O O Tc O O Ga O", "tags": "1110101011001010111000011000011000001001101011011110011011100010000111001111212221121112122211122121222212112221222121112112111221111221122122221111111111111111111111111111", "positions_angstrom": [[5.282, 9.348, 11.299], [10.496, 0.916, 10.126], [2.712, 8.36, 12.74], [9.895, 1.526, 5.97], [6.094, 2.546, 12.016], [2.95, 8.216, 5.248], [4.221, 8.49, 12.169], [3.954, 6.67, 8.673], [8.782, 2.137, 11.862], [9.95, 0.994, 11.675], [7.539, 0.433, 5.202], [5.524, 9.154, 5.173], [2.254, 9.863, 13.001], [8.316, 4.594, 7.614], [8.156, 9.078, 11.239], [4.426, 3.384, 8.496], [3.405, 1.821, 12.456], [7.248, 4.444, 8.808], [1.655, 2.865, 10.212], [0.412, 2.685, 6.513], [1.203, 8.597, 7.16], [1.874, 0.763, 8.138], [1.94, 2.366, 6.097], [7.483, 5.798, 9.674], [8.468, 5.854, 10.989], [10.326, 4.081, 5.948], [7.068, 9.426, 5.643], [8.041, 10.284, 8.243], [0.317, 2.795, 8.142], [5.316, 8.618, 9.846], [2.205, 0.971, 13.242], [9.375, 7.399, 7.194], [2.1, 6.208, 6.742], [9.219, 7.242, 5.576], [4.06, 9.236, 5.903], [2.875, 1.327, 6.948], [0.702, 1.357, 12.664], [3.12, 4.274, 8.168], [8.546, 5.795, 5.251], [7.534, 3.137, 11.474], [6.73, 9.244, 12.004], [1.636, 7.568, 5.97], [8.486, 7.468, 11.356], [5.764, 4.244, 8.143], [7.503, 3.204, 9.835], [4.674, 1.95, 11.403], [8.265, 1.59, 6.079], [4.098, 8.251, 8.886], [1.488, 7.664, 10.11], [4.443, 2.861, 10.056], [7.858, 9.811, 9.778], [0.289, 7.352, 5.043], [3.415, 0.221, 5.904], [9.972, 5.317, 10.773], [2.662, 8.635, 9.56], [9.588, 9.929, 7.907], [7.792, 4.69, 11.986], [4.907, 0.39, 11.003], [9.303, 10.004, 11.945], [7.849, 1.303, 7.658], [10.303, 8.498, 7.957], [2.657, 5.803, 8.217], [1.647, 6.086, 9.491], [7.112, 9.356, 7.275], [8.732, 4.411, 6.07], [4.313, 8.902, 7.454], [8.168, 8.371, 5.042], [1.01, 1.786, 9.195], [2.664, 7.319, 13.971], [0.07, 8.129, 9.511], [4.19, 2.051, 7.594], [7.878, 3.098, 5.577], [4.141, 10.099, 19.384], [5.952, 0.892, 19.29], [0.758, 6.031, 21.26], [9.992, 2.281, 16.285], [0.717, 4.33, 24.957], [0.951, 10.3, 17.318], [4.219, 4.33, 24.957], [0.718, 9.579, 24.958], [9.47, 1.921, 22.948], [4.198, 0.836, 21.22], [0.508, 3.292, 20.746], [7.719, 9.578, 24.957], [7.51, 10.105, 19.346], [4.277, 4.794, 19.678], [5.947, 7.535, 20.803], [4.22, 9.578, 24.957], [2.514, 7.522, 20.835], [5.969, 9.896, 23.138], [5.967, 1.923, 22.948], [9.47, 9.895, 23.137], [0.656, 8.579, 21.062], [7.873, 8.555, 20.679], [0.926, 4.883, 19.576], [2.468, 8.428, 24.528], [4.215, 7.138, 24.895], [2.374, 0.911, 19.376], [9.47, 3.179, 24.53], [7.801, 3.324, 21.093], [4.219, 5.763, 23.427], [7.721, 4.329, 24.958], [7.721, 7.137, 24.898], [4.22, 1.889, 24.904], [9.535, 7.375, 20.718], [2.468, 4.648, 23.139], [5.82, 8.909, 19.298], [4.206, 8.592, 21.1], [9.47, 4.643, 23.135], [5.969, 3.178, 24.531], [9.47, 8.428, 24.529], [7.645, 0.751, 21.238], [0.719, 7.137, 24.902], [4.22, 0.516, 23.432], [2.463, 7.174, 22.944], [4.25, 6.066, 21.288], [0.72, 1.888, 24.903], [6.785, 10.053, 15.063], [7.624, 4.811, 19.737], [0.807, 10.064, 19.601], [2.471, 1.926, 22.949], [3.066, 4.501, 14.906], [9.409, 2.008, 20.857], [2.469, 3.18, 24.532], [0.705, 0.813, 21.323], [9.456, 0.587, 19.415], [2.476, 2.215, 20.843], [5.97, 4.646, 23.139], [5.97, 7.172, 22.946], [5.937, 2.174, 20.838], [7.751, 6.076, 21.312], [2.56, 3.652, 19.375], [5.984, 3.61, 19.335], [7.72, 0.513, 23.43], [0.718, 5.765, 23.428], [9.482, 5.77, 19.361], [4.244, 3.357, 21.147], [7.719, 1.887, 24.9], [0.72, 0.516, 23.431], [2.461, 8.87, 19.302], [7.721, 5.763, 23.428], [9.472, 7.171, 22.946], [5.969, 8.428, 24.528], [2.47, 9.9, 23.14], [1.614, 7.683, 11.696], [0.786, 4.644, 17.357], [2.231, 4.782, 12.115], [2.629, 2.488, 17.0], [5.025, 2.644, 15.677], [0.897, 7.282, 16.52], [7.556, 8.753, 15.778], [3.737, 3.548, 16.22], [2.501, 0.512, 16.551], [9.953, 8.533, 18.791], [3.925, 10.368, 17.402], [0.491, 5.326, 14.54], [2.212, 5.612, 13.636], [1.067, 4.473, 10.812], [8.58, 2.386, 17.192], [8.975, 5.866, 16.399], [6.893, 7.336, 15.177], [8.905, 3.2, 18.771], [9.353, 8.813, 15.536], [7.53, 3.385, 16.352], [6.026, 6.1, 19.374], [4.282, 4.651, 17.422], [2.357, 1.158, 14.83], [0.13, 5.748, 16.192], [2.536, 6.13, 19.345], [7.483, 8.778, 17.506], [10.424, 8.85, 17.049], [7.866, 0.822, 17.352]]}, "structure_after_r2SCAN": {"cell_angstrom": [10.5, 10.5, 30.0], "elements": "Si O Si O O O O O O Si O O O O Si Si O Si O Si O O O O Si O Si Si O O Si O O Si Si Si O O O Si O Si O O O Si Si Si Si O O O O O O O O O O O Si Si O O Si O O Si O O O O Hf O O O O O O O O O O O Hf Hf Hf O Hf O O O O O Hf Hf O O Hf O Hf O O O Hf O O O O Hf Hf O O Hf O O O O Hf Hf O O Hf Hf O O Hf O O Hf O O O Hf Hf O O O Hf O Hf O Hf O O O O O O O Tc Tc Ga O O O Ga Ga Tc O O O O O O O O Tc O O Ga O", "tags": "1110101011001010111000011000011000001001101011011110011011100010000111001111212221121112122211122121222212112221222121112112111221111221122122221111111111111111111111111111", "positions_angstrom": [[5.277, 9.428, 11.288], [10.468, 0.932, 10.099], [2.681, 8.57, 12.749], [9.895, 1.526, 5.97], [6.072, 2.631, 12.019], [2.95, 8.216, 5.248], [4.183, 8.642, 12.17], [3.954, 6.67, 8.673], [8.731, 2.167, 11.827], [9.906, 1.044, 11.64], [7.539, 0.433, 5.202], [5.524, 9.154, 5.173], [2.226, 10.067, 13.02], [8.316, 4.594, 7.614], [8.142, 9.116, 11.238], [4.426, 3.384, 8.496], [3.383, 1.938, 12.402], [7.236, 4.475, 8.797], [1.636, 2.891, 10.209], [0.412, 2.685, 6.513], [1.203, 8.597, 7.16], [1.874, 0.763, 8.138], [1.94, 2.366, 6.097], [7.421, 5.844, 9.65], [8.428, 5.899, 10.946], [10.326, 4.081, 5.948], [7.068, 9.426, 5.643], [8.041, 10.284, 8.243], [0.317, 2.795, 8.142], [5.304, 8.652, 9.857], [2.142, 1.184, 13.199], [9.375, 7.399, 7.194], [2.1, 6.208, 6.742], [9.219, 7.242, 5.576], [4.06, 9.236, 5.903], [2.875, 1.327, 6.948], [0.643, 1.489, 12.588], [3.12, 4.274, 8.168], [8.546, 5.795, 5.251], [7.51, 3.195, 11.466], [6.719, 9.296, 12.004], [1.636, 7.568, 5.97], [8.464, 7.506, 11.335], [5.764, 4.244, 8.143], [7.491, 3.249, 9.832], [4.672, 2.02, 11.398], [8.265, 1.59, 6.079], [4.104, 8.252, 8.884], [1.496, 7.698, 10.113], [4.436, 2.91, 10.051], [7.843, 9.839, 9.779], [0.289, 7.352, 5.043], [3.415, 0.221, 5.904], [9.907, 5.344, 10.648], [2.669, 8.652, 9.544], [9.588, 9.929, 7.907], [7.779, 4.746, 11.969], [4.931, 0.469, 10.98], [9.286, 10.047, 11.942], [7.849, 1.303, 7.658], [10.303, 8.498, 7.957], [2.657, 5.803, 8.217], [1.666, 6.113, 9.51], [7.112, 9.356, 7.275], [8.732, 4.411, 6.07], [4.313, 8.902, 7.454], [8.168, 8.371, 5.042], [1.008, 1.793, 9.194], [2.621, 7.559, 13.992], [0.073, 8.14, 9.512], [4.19, 2.051, 7.594], [7.878, 3.098, 5.577], [3.794, 11.082, 19.391], [5.604, 1.915, 19.232], [0.383, 7.062, 21.207], [9.719, 3.38, 16.158], [0.341, 5.384, 24.901], [0.597, 11.241, 17.271], [3.842, 5.384, 24.901], [0.342, 10.633, 24.902], [9.094, 2.974, 22.892], [3.83, 1.873, 21.17], [0.096, 4.318, 20.659], [7.342, 10.632, 24.901], [7.158, 11.135, 19.317], [3.887, 5.81, 19.617], [5.581, 8.541, 20.755], [3.843, 10.632, 24.901], [2.129, 8.54, 20.779], [5.593, 10.95, 23.082], [5.59, 2.977, 22.892], [9.093, 10.949, 23.081], [0.252, 9.61, 20.978], [7.517, 9.597, 20.654], [0.536, 5.918, 19.531], [2.091, 9.482, 24.472], [3.839, 8.192, 24.839], [2.02, 1.92, 19.307], [9.093, 4.233, 24.474], [7.451, 4.352, 20.977], [3.843, 6.817, 23.371], [7.344, 5.383, 24.902], [7.345, 8.191, 24.842], [3.844, 2.943, 24.848], [9.144, 8.398, 20.677], [2.092, 5.702, 23.083], [5.489, 9.924, 19.285], [3.829, 9.615, 21.041], [9.093, 5.697, 23.079], [5.593, 4.232, 24.475], [9.093, 9.482, 24.473], [7.274, 1.785, 21.188], [0.342, 8.191, 24.846], [3.844, 1.57, 23.376], [2.086, 8.228, 22.888], [3.871, 7.098, 21.224], [0.343, 2.942, 24.847], [6.344, 11.102, 14.876], [7.242, 5.844, 19.644], [0.434, 11.087, 19.522], [2.094, 2.98, 22.894], [3.164, 4.892, 14.717], [9.039, 3.025, 20.815], [2.092, 4.234, 24.476], [0.341, 1.844, 21.252], [9.08, 1.639, 19.342], [2.095, 3.23, 20.774], [5.594, 5.7, 23.084], [5.593, 8.225, 22.89], [5.568, 3.208, 20.77], [7.366, 7.105, 21.24], [2.163, 4.671, 19.32], [5.6, 4.637, 19.269], [7.344, 1.567, 23.374], [0.342, 6.819, 23.372], [9.107, 6.815, 19.287], [3.865, 4.384, 21.077], [7.342, 2.941, 24.844], [0.344, 1.57, 23.375], [2.079, 9.884, 19.264], [7.345, 6.816, 23.372], [9.096, 8.225, 22.89], [5.592, 9.482, 24.472], [2.094, 10.954, 23.084], [1.612, 7.816, 11.703], [0.475, 5.742, 17.322], [1.969, 4.85, 12.2], [2.243, 3.271, 16.854], [4.883, 3.224, 16.135], [0.484, 8.318, 16.262], [7.121, 9.855, 15.676], [3.558, 4.224, 16.278], [2.213, 1.273, 16.541], [9.51, 9.57, 18.699], [3.652, 11.223, 17.397], [0.349, 6.024, 14.512], [2.067, 5.904, 13.569], [0.988, 4.488, 10.78], [8.245, 3.489, 16.966], [8.704, 6.782, 16.123], [6.513, 8.396, 15.127], [8.48, 4.314, 18.546], [8.917, 9.931, 15.459], [7.222, 4.435, 16.034], [5.643, 7.126, 19.305], [3.854, 5.526, 17.369], [2.196, 1.544, 14.747], [-0.133, 6.708, 16.036], [2.148, 7.154, 19.282], [7.017, 9.92, 17.396], [10.0, 9.85, 16.969], [7.569, 1.926, 17.19]]}, "run_times": ["melt and quench of 2 cells with the learned potential PET-MAD, 64 runs (172 atoms): 3,094 to 6,171 s each on 4 vCPUs (AMD EPYC, Intel Xeon).", "r²SCAN relaxation, 128 runs (172 atoms): 133 to 1,219 s each on 16 vCPUs (AMD EPYC, Intel Xeon).", "HSE06 single point, 4 runs (172 atoms): 680 to 1,584 s each on 16 vCPUs (AMD EPYC, Intel Xeon)."]}